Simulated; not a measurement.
{"formula": "Zr2ON2", "space_group": "P1", "property": "orbital make-up of the electronic states", "method": {"name": "r²SCAN, with Löwdin's projections of the states", "program": "our DFT code", "known_error": "In our tests on 61 crystals, our DFT code and VASP agreed within 0.05 eV on a centre and 1 point on a share nine times in ten, but another choice of orbitals often changes a share by 10 to 60% of itself, and typically moves a centre by 0.1 eV, or by 0.3 for an early metal's d and 0.7 for a metal's p."}, "notes": ["Our DFT code projects the states on free atoms' orbitals, made orthogonal by Löwdin's method, and our own script averages over energy, so counts and shares are approximate.", "A shell's centre is the mean energy of the middle 80% of its filled states, over all its element's atoms, and its marks are the means around their 10% and 90% points. Its count includes its share of the bonds, so a formally empty shell has one too.", "What a shell has below the lowest energy that is counted, as in the 2s bands of N, O and F, is left out, so its count can be short.", "Energies are from the valence-band top, and states are counted down to −12 eV. A shell may have gaps between its marks, so its centre is a mean and needn't be a level. Weight in a distant band can pull a mark far out, and the centre too.", "The shares of the highest filled and the lowest empty state are means over any states that are degenerate with them. Those within 0.3 eV can differ, since a flatter band nearby can outweigh that state.", "The rest of the states lies in shells that aren't named, such as most elements' outer s, or in no orbital, as between the atoms. Most metals' empty p shells aren't projected on, so their neighbours' counts and shares take in part of that weight.", "The remaining notes are on the crystal's structure and ground state.", "The gap in r²SCAN is typically 20 to 30% too narrow, by our tests."], "caution": "The crystal's structure or ground state is in some doubt; see the notes after the results.", "values": {"filled_shells": {"Zr 4d": {"electrons_per_atom": 1.9, "centre_eV": -3.26, "lower_mark_eV": -4.9, "upper_mark_eV": -1.3}, "O 2p": {"electrons_per_atom": 4.9, "centre_eV": -3.61, "lower_mark_eV": -5.0, "upper_mark_eV": -1.4}, "N 2p": {"electrons_per_atom": 4.2, "centre_eV": -2.24, "lower_mark_eV": -4.3, "upper_mark_eV": -0.6}}, "shares_within_0.3_eV_of_the_valence_band_top_percent": {"N 2p": 78, "Zr 4d": 10, "O 2p": 8, "the rest": 4}, "shares_within_0.3_eV_of_the_conduction_band_bottom_percent": {"Zr 4d": 73, "N 2p": 17, "O 2p": 4, "the rest": 6}, "shares_of_the_highest_filled_state_percent": {"N 2p": 74, "O 2p": 16, "Zr 4d": 7, "the rest": 3}, "shares_of_the_lowest_empty_state_percent": {"Zr 4d": 73, "N 2p": 16, "O 2p": 4, "the rest": 7}}, "structure": {"cell": {"a": 5.444, "b": 7.016, "c": 9.796, "alpha": 76.57, "beta": 90, "gamma": 89.81}, "sites": [["Zr", "1a", 0, 0, 0], ["Zr", "1a", 0.0029, 0.9967, 0.6673], ["Zr", "1a", 0.0739, 0.546, 0.2431], ["Zr", "1a", 0.0839, 0.5422, 0.5756], ["Zr", "1a", 0.087, 0.538, 0.9111], ["Zr", "1a", 0.4887, 0.2693, 0.7882], ["Zr", "1a", 0.5202, 0.2826, 0.4538], ["Zr", "1a", 0.5234, 0.2851, 0.1192], ["Zr", "1a", 0.5729, 0.7397, 0.2104], ["Zr", "1a", 0.5809, 0.7353, 0.5442], ["Zr", "1a", 0.5874, 0.7362, 0.8772], ["Zr", "1a", 0.9789, 0.0182, 0.3303], ["O", "1a", 0.2255, 0.8884, 0.1892], ["O", "1a", 0.2291, 0.8823, 0.5165], ["O", "1a", 0.2405, 0.8871, 0.8525], ["O", "1a", 0.2629, 0.2441, 0.2927], ["O", "1a", 0.7319, 0.3968, 0.6002], ["O", "1a", 0.7348, 0.3918, 0.934], ["N", "1a", 0.2436, 0.2503, 0.6225], ["N", "1a", 0.246, 0.25, 0.9613], ["N", "1a", 0.3555, 0.5761, 0.4023], ["N", "1a", 0.3572, 0.5742, 0.7378], ["N", "1a", 0.3579, 0.5784, 0.0722], ["N", "1a", 0.7389, 0.0233, 0.1577], ["N", "1a", 0.7405, 0.0212, 0.5024], ["N", "1a", 0.7478, 0.0265, 0.8284], ["N", "1a", 0.7646, 0.3627, 0.2745], ["N", "1a", 0.8517, 0.7096, 0.3804], ["N", "1a", 0.8582, 0.6995, 0.0503], ["N", "1a", 0.8595, 0.6973, 0.7184]], "relaxed_in": "r²SCAN", "starting_structure": "a calculated one from the Materials Project"}, "ground_state": {"method": "r²SCAN", "program": "our DFT code", "energy_above_hull_meV_per_atom": 61, "magnetic_order": "none"}, "notes_on_the_results": {"notes": ["The remaining notes are on the crystal's structure and ground state.", "The crystal lies 61 meV per atom above another structure of this formula, one from the Materials Project in space group P1 too but with its atoms arranged differently."]}, "run_times": {"this_property": ["Our DFT code, r²SCAN single point with density of states (30 atoms, 60 k-points, 480-point k-mesh for the density of states): 3.9 min on 16 vCPUs (Intel Xeon)."]}}